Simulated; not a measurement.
{"formula": "CaFeTeO6", "space_group": "P-31c", "property": "band gap and magnetic moments under pressure", "method": {"name": "r²SCAN+U (U = 2.5 eV on Fe), from cells of slightly less and more volume with the shape and atoms relaxed, at 0 K", "program": "dft", "known_error": "In our tests of r²SCAN on nine mostly stiff crystals without moments, the gap's dE/d ln V was on average 1.0 eV from the measured one and its dE/dP 7 meV per GPa, though a soft crystal's error per GPa can be many times that, and those tests say nothing of a magnet's slopes."}, "notes": ["The slopes leave out spin–orbit coupling, which can change them.", "The remaining notes are on the crystal's structure and ground state.", "In our tests on oxides, the gap in r²SCAN with a U missed measured ones by 0.5 eV on average, and was about as often too wide as too narrow.", "r²SCAN+U can choose the wrong magnetic order, or give one to a crystal that really has none."], "caution": "Some of these results are doubtful; see the notes after them.", "values": {"gap_slope_with_pressure_meV_per_GPa": 2.0, "gap_slope_with_log_volume_eV": -0.2, "least_direct_gap_slope_with_log_volume_eV": -0.23, "log_moment_slope_with_log_volume": 0.15, "hydrostatic_bulk_modulus_GPa": 98.2}, "structure": {"cell": {"a": 5.108, "c": 10.097}, "sites": [["Ca", "2b", 0, 0, 0], ["Fe", "2c", "1/3", "2/3", 0.25], ["Te", "2d", "2/3", "1/3", 0.25], ["O", "12i", -0.0032, 0.3707, 0.1438]], "relaxed_in": "r²SCAN+U (U = 2.5 eV on Fe)", "starting_structure": "a calculated one from the Alexandria database"}, "ground_state": {"method": "r²SCAN+U", "program": "dft", "energy_above_hull_meV_per_atom": 34, "band_gap_eV": 0.46, "band_gap_with_spin_orbit_eV": 0.46, "magnetic_order": "ferromagnetic", "kind_of_order_is_decided_in_this_method": false}, "notes_on_the_results": {"notes": ["With 2% less and more volume (steps of 0.02 in ln V), and the shape and atoms relaxed, in the same magnetic order, the pressure changes by +2.06 and −1.87 GPa, which is a bulk modulus of 98.2 GPa. Each 1% of volume changes a by 0.18% and c by 0.64%.", "The r²SCAN+U gap changes by +5 meV when squeezed and by −3 meV when stretched, so dE/d ln V is −0.20 eV and dE/dP is 2.0 meV per GPa.", "The least direct gap changes by +5 meV when squeezed and by −4 meV when stretched, so its dE/d ln V is −0.23 eV and its dE/dP is 2.3 meV per GPa.", "The integral of the spin density's size, which is 0.49 μB per atom, changes by −0.30% when squeezed and by +0.30% when stretched, so d ln m/d ln V is 0.15. The net moment doesn't change.", "A slope of under 1 eV in the volume is within the method's error, so even its sign is unsure.", "The remaining notes are on the crystal's structure and ground state.", "The magnetic order is undecided, since the lowest states are too close to rank with confidence.", "The gap depends on the order: in r²SCAN+U and on the same k-points, another state, with opposed spins and no net moment, has a gap that is 0.14 eV wider.", "A distortion to a lower symmetry strains the crystal by up to 2.5% and shifts atoms by up to 0.07 Å, which is averaged out in the structure that is given."]}, "run_times": {"this_property": ["r²SCAN+U relaxation in a fixed cell, 7 runs (18 atoms, 192 k-points, spin-polarised): from 21 s (1 step) to 74 s (6 steps) on 16 vCPUs, summing to 5.5 min.", "r²SCAN+U single point with band energies, 3 runs (18 atoms, 192 k-points, bands at 55 k-points, spin-polarised): 22 to 25 s each on 16 vCPUs (Intel Xeon), summing to 70 s.", "Together these used 1.8 vCPU-hours."]}}